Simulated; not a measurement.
{"formula": "CsCeCdSe3", "space_group": "Cmcm", "property": "an insulator's band gap by Slater's half-occupation idea, a semilocal stand-in for GW", "method": {"name": "the DFT-1/2 method, starting from the crystal as relaxed in r²SCAN+rVV10", "program": "VASP 6.6.1; Quantum ESPRESSO 7.5 for the free atoms' tabulated potentials", "run_in": "PBEsol-1/2", "in_general": "Ferreira, Marques and Teles's method (2008) adds to PBEsol the change in an atom's potential on losing half an electron, cut off to give the widest gap. It is self-consistent, without spin–orbit coupling. Against Tran and Blaha's measured gaps (2017), ours average 0.3 eV too wide for 32 semiconductors (at worst 1.0), and too narrow for five wide-gap oxides (0.5), seven wide-gap halides (1.0), and copper(I) oxide and halides (0.9). Quantum ESPRESSO's atomic code gives that change in the potential, and VASP the levels. Our own scripts trim the change, add it to the PAW data, choose the shells and radii, and find the band edges.", "caveats": ["In our one comparison with measurement for a top that lies on f orbitals, the gap came out about 0.9 eV too narrow.", "The method is poor for magnets. In our tests the gaps of Fe₂O₃, MnO and NiO lay 0.6, 1.6 and 3.3 eV under the measured ones, Cr₂O₃'s wasn't widened, and CoO's and EuO's stayed closed. Both spins have the same correction here, but Doumont, Tran and Blaha (2019) did little better on the first five with one that depends on the spin. It can also err the other way: ferromagnetic GdN got a least direct gap of 1.9 eV, for a measured optical gap of 0.9 (Trodahl et al., 2007).", "Its base functional and its rule for d shells were kept here partly because the alternatives overshot measured gaps further, and this crystal may have been among those compared."]}, "notes": ["The method is poor for magnets. In our tests the gaps of Fe₂O₃, MnO and NiO lay 0.6, 1.6 and 3.3 eV under the measured ones, Cr₂O₃'s wasn't widened, and CoO's and EuO's stayed closed. Both spins have the same correction here, but Doumont, Tran and Blaha (2019) did little better on the first five with one that depends on the spin. It can also err the other way: ferromagnetic GdN got a least direct gap of 1.9 eV, for a measured optical gap of 0.9 (Trodahl et al., 2007)."], "caution": "Some of these results are doubtful; see the notes after them.", "values": {"band_gap_in_PBEsol-1/2_in_eV": 0.31, "excess_of_the_least_direct_gap_over_the_band_gap_in_PBEsol-1/2_in_eV": 0}, "structure": {"cell": {"a": 4.396, "b": 15.705, "c": 11.422}, "sites": [["Cs", "4c", 0, 0.2573, 0.25], ["Ce", "4a", 0, 0, 0], ["Cd", "4c", 0, 0.5404, 0.25], ["Se", "4c", 0, 0.9396, 0.25], ["Se", "8f", 0, 0.3761, 0.5527]], "relaxed_in": "r²SCAN+rVV10", "starting_structure": "a measured one from the Crystallography Open Database"}, "notes_on_the_results": {"notes": ["Band gap in PBEsol-1/2, by VASP, on the structure and in the magnetic order that r²SCAN+rVV10 gave: 0.31 eV, direct. That is in the zone of the magnetic cell, which is twice as large as the crystal's primitive cell and folds its bands. It began from free atoms with the ground state's moments, so a shell that has a choice of orbitals may have filled others than the ground state's.", "In plain PBEsol, the valence top's projection on the atoms' orbitals is 100% Ce f. Half an electron was taken from Ce 4f.", "The radius was scanned on a coarser k-mesh, where plain PBEsol gives a gap of 0.13 eV. With Ce 4f's potential cut off at 1.40, 1.64 and 1.92 Å, the gap is 0.31, 0.31 and 0.31 eV, so 1.60 Å was taken, at the peak of a curve through those.", "With the correction, the projection is 100% Ce f at the valence top, and 95% Ce f at the conduction bottom. Both edges have much Ce f in them. The correction lowers all of a shell's orbitals alike, so the method is unreliable for such a gap. In our one comparison with measurement for a top that lies on f orbitals, the gap came out about 0.9 eV too narrow.", "Band gap in r²SCAN+rVV10 itself, by our DFT code in the ground state: 1.09 eV, direct.", "Moments within atomic spheres in PBEsol-1/2: Ce 1.11 μB (r²SCAN+rVV10 has 1.02)."], "on_the_method": {"caveats": ["Band gap in PBEsol-1/2, by VASP, on the structure and in the magnetic order that r²SCAN+rVV10 gave: 0.31 eV, direct. That is in the zone of the magnetic cell, which is twice as large as the crystal's primitive cell and folds its bands. It began from free atoms with the ground state's moments, so a shell that has a choice of orbitals may have filled others than the ground state's.", "With the correction, the projection is 100% Ce f at the valence top, and 95% Ce f at the conduction bottom. Both edges have much Ce f in them. The correction lowers all of a shell's orbitals alike, so the method is unreliable for such a gap."]}}, "run_times": {"this_calculation": ["VASP, PBEsol-1/2 ground state and band-edge search, with the coarser runs that choose the correction (24 atoms, 12 k-points, spin-polarised): 94 min on 16 vCPUs (AMD EPYC)."]}}